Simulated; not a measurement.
{"formula": "TiSnSe4", "space_group": "P2/m", "property": "electric field gradients and quadrupole couplings", "method": {"name": "r²SCAN+rVV10", "program": "our DFT code", "known_error": "In our tests on 74 crystals, 83 quadrupole couplings of various elements lay typically 10% from the measured ones, and within 25% four times in five, though small ones can be far off."}, "notes": ["The gradients are for atoms at rest. Vzz is the tensor's principal value of largest size. A coupling is the size of eQVzz/h, for the isotope's tabulated quadrupole moment Q (Stone, IAEA, INDC(NDS)-0833, 2021). A site's number counts its element's sites in the structure's order.", "Spin–orbit coupling is left out, which can move the gradients at and beside Sn. In our tests it moved some heavy elements' by next to nothing, and Bi's in Bi₂Se₃ by over half."], "caution": "Some of these results are doubtful; see the notes after them.", "structure": {"cell": {"a": 6.558, "b": 3.678, "c": 6.522, "beta": 109.86}, "sites": [["Ti", "1a", 0, 0, 0], ["Sn", "1e", 0.5, 0.5, 0], ["Se", "2m", 0.2338, 0, 0.7486], ["Se", "2n", 0.2348, 0.5, 0.2457]], "relaxed_in": "r²SCAN+rVV10", "starting_structure": "a calculated one from the Alexandria database"}, "values": {"sites": {"Ti": {"Vzz_1e21_V_per_m2": -1.04, "asymmetry": 0.08, "Vzz_axis": "at 47° to its shortest bond (to Se)", "isotope": "49Ti", "quadrupole_coupling_size_MHz": 6.18, "highest_NQR_line_MHz": 1.32}, "Sn": {"Vzz_1e21_V_per_m2": 5.17, "asymmetry": 0.34}, "Se1": {"Vzz_1e21_V_per_m2": -16.2, "asymmetry": 0.0}, "Se2": {"Vzz_1e21_V_per_m2": 10.3, "asymmetry": 0.43}}}, "ground_state": {"method": "r²SCAN+rVV10", "program": "our DFT code", "energy_above_hull_meV_per_atom": 69, "magnetic_order": "none"}, "repeats": [{"of": "a calculation of field gradients", "report": ["Electric field gradients at Ti, by VASP in r²SCAN+rVV10, for the crystal at rest. Vzz is the tensor's principal value of largest size, in 10²¹ V/m², and η its asymmetry. C_Q is the size of eQVzz/h, for ⁴⁹Ti, which has spin 7/2 and Q = +247 mb. Every atom is held where it was in our DFT code's calculation of the field gradients.", "Ti: Vzz = −1.03 at 47° to its shortest bond (to Se) and η = 0.03, so ⁴⁹Ti has C_Q = 6.16 MHz and its highest NQR line at 1.32 MHz.", "Vzz at other sites: Sn +5.21, Se1 −15.6, Se2 +9.93.", "Spin–orbit coupling is left out, which can move the gradients at and beside Sn.", "In our tests in r²SCAN, gradients of over 10²¹ V/m² differed between the two codes by 2.5% in the median, and by 14% or more at one site in ten.", "The number of sites follows from the structure, which the repeat holds, so it isn't checked."]}], "notes_on_the_results": {"notes": ["At Sn, Se1 and Se2, a coarser mesh of k-points may change the gradient by up to a quarter, or by 0.04 × 10²¹ V/m² where it is small."]}, "run_times": {"this_property": ["Our DFT code, r²SCAN+rVV10 single point with electric field gradients, 2 runs (6 atoms): 19 s (1,248 k-points) and 33 s (2,662 k-points) on 16 vCPUs (AMD EPYC)."]}}